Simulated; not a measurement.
{"formula": "LuFe2O4", "space_group": "R-3m", "property": "sound speeds, the Debye temperature, and rough estimates of the thermal conductivity", "method": {"name": "Christoffel's equation for sound, starting from the crystal as relaxed in revPBE", "program": "dft", "run_in": "revPBE", "by_quantity": ["Debye temperature, longitudinal speed of sound, transverse speed of sound: revPBE, from the elastic constants"], "in_general": "The elastic constants, from strained cells in the ground state's own method, give the speeds and the Debye temperature. Cahill's model gives the conductivity of a glass, and Slack's formula a rough one for the crystal, with no scattering calculated and the anharmonicity guessed from Poisson's ratio. In our test on 51 measured crystals, with r²SCAN's elastic constants, Slack's was typically off by a factor of 2.6, either way. The ground state's own program gives the stresses. Our own scripts fit the elastic constants to them, and apply the published formulas.", "caveats": ["The ground state's runs didn't search the filling of the open d or f shell, so a state of lower energy, perhaps with a gap, may have been missed."]}, "values": {"longitudinal_sound_speed_of_a_polycrystal_in_km/s": 5.68, "shear_sound_speed_of_a_polycrystal_in_km/s": 2.85, "Debye_mean_of_the_sound_speeds_in_km/s": 3.19, "highest_sound_speed_in_any_direction_in_km/s": 5.85, "lowest_sound_speed_in_any_direction_in_km/s": 2.63, "acoustic_impedance_of_a_polycrystal_in_MRayl": 37.6, "Debye_temperature_from_the_elastic_constants_in_K": 408, "least_lattice_thermal_conductivity_at_300_K_by_Cahill's_model_in_W/(m_K)": 1.02, "lattice_thermal_conductivity_at_300_K_by_Slack's_formula_in_W/(m_K)": null}, "structure": {"cell": {"a": 3.454, "c": 25.539}, "sites": [["Lu", "3a", 0, 0, 0], ["Fe", "6c", 0, 0, 0.2131], ["O", "6c", 0, 0, 0.1272], ["O", "6c", 0, 0, 0.2916]], "relaxed_in": "revPBE", "starting_structure": "a calculated one from the Materials Project"}, "notes_on_the_results": {"notes": ["Sound, from the elastic constants by the DFT code's revPBE: in a polycrystal 5.68 km/s lengthwise and 2.85 in shear, from a bulk modulus of 142 GPa, a shear modulus of 53.6 GPa and a density of 6.62 g/cm³. Its acoustic impedance is 37.6 MRayl.", "The three waves' speeds in km/s are 5.78, 3.05 and 2.79 along a; 5.26, 2.98 and 2.98 along c. Over all directions they range from 2.63 to 5.85.", "Debye temperature: 408 K, from a mean speed of 3.19 km/s, which is over the single crystal's directions and weights the slowest waves most.", "Cahill's model gives 1.02 W/(m K) at 300 K for the conductivity that its lattice would have as a glass, which is roughly the least that it could have.", "In revPBE it is a metal, whose electrons carry and scatter heat, so Slack's estimate is left out."]}, "run_times": {"this_calculation": ["revPBE relaxation in a fixed cell for the elastic constants, 9 runs (14 atoms, 1,008 k-points, spin-polarised): from 51 s (1 step) to 8.2 min (6 steps) on 16 vCPUs (AMD EPYC), summing to 44 min."]}}